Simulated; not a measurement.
{"formula": "La3IrSn2", "space_group": "Pnma", "property": "Mössbauer parameters", "of": {"nucleus": "193Ir"}, "method": {"name": "r²SCAN", "program": "dft", "known_error": "These runs use's own PAW data, which differ from the ground state's."}, "notes": ["Spin–orbit coupling is left out, which can move the gradients at and beside Ir and Sn. In our tests it moved some heavy elements' by next to nothing, and Bi's in Bi₂Se₃ by over half."], "caution": "The crystal's structure or ground state is in some doubt; see the notes after the results.", "structure": {"cell": {"a": 12.978, "b": 4.657, "c": 11.957}, "sites": [["La", "4c", 0.057, 0.25, 0.1265], ["La", "4c", 0.2392, 0.25, 0.7967], ["La", "4c", 0.3834, 0.25, 0.0473], ["Ir", "4c", 0.1212, 0.25, 0.3621], ["Sn", "4c", 0.3015, 0.25, 0.4968], ["Sn", "4c", 0.4945, 0.25, 0.8053]], "relaxed_in": "r²SCAN", "starting_structure": "a calculated one from the Alexandria database"}, "values": {"sites": {"Ir": {"isomer_shift_mm_per_s": 0.93, "quadrupole_splitting_mm_per_s": 8.08, "Vzz_1e21_V_per_m2": 52.0, "asymmetry": 0.23, "Vzz_axis": "at 79° to its shortest bond (to Sn)"}}}, "ground_state": {"method": "r²SCAN", "program": "dft", "energy_above_hull_meV_per_atom": 0, "magnetic_order": "none"}, "notes_on_the_results": {"notes": ["The parameters are for atoms at rest. Velocities are for the γ ray of 73 keV. The splitting has the sign of eQVzz, for the ground level's tabulated quadrupole moment Q of +751 mb (Stone, IAEA, INDC(NDS)-0833, 2021).", "By Löwdin's projections in the DFT code, Ir's d orbitals hold 8.08 electrons, and dxy + dx²−y² − (dxz + dyz)/2 − dz² is −0.04, with z along the axis of Vzz. These counts move charge from anions to cations, so they compare only between sites with like neighbours, and to about 0.03 electron. A positive imbalance makes Vzz more positive, but uneven p orbitals, which aren't counted, often outweigh it.", "The isomer shift is against Ir metal, from the density at the nucleus by a straight line that is fitted to the measured shifts of 7 sites. So few sites make the known error itself unsure, and five of them are complex ions, which we calculated in salts of our own choice.", "The remaining notes are on the crystal's structure and ground state.", "The ground state's bands, in r²SCAN, touch or overlap only slightly, and that functional can close a real gap."]}, "run_times": {"this_property": ["r²SCAN single point with electric field gradients (24 atoms, 264 k-points): 1.8 min on 16 vCPUs (Intel Xeon).", "r²SCAN single point with electric field gradients on a coarser k-mesh as a check (24 atoms, 126 k-points): 1.7 min on 4 vCPUs (Intel Xeon).", "r²SCAN single point (24 atoms, 126 k-points): 87 s on 16 vCPUs (Intel Xeon).", "Together these used 59 vCPU-minutes."]}}